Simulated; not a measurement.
{"formula": "Zr5GeSb3", "space_group": "P6_3/mcm", "property": "vacancy", "of": {"defect": "Sb vacancy", "ends_as": "Ge on Sb's site beside a vacancy of Ge", "charge": 0}, "method": {"name": "r²SCAN supercell, relaxed in a fixed cell", "program": "dft", "known_error": "In 25 pure metals the vacancy's energy was 0.3 eV from the measured one on average and up to 1.1 eV off; no alloy or metallic compound was checked, and of magnetic compounds only two oxides, whose O vacancies were 0.3 and 0.9 eV too high."}, "notes": ["It is in a supercell of 54 atoms that repeats every 10.5 Å.", "In the compound the chemical potential of Sb is at most its element's, and wherever it is lower, the vacancy costs less by as much.", "The values leave out spin–orbit coupling."], "structure": {"cell": {"a": 8.666, "c": 5.867}, "sites": [["Zr", "4d", "1/3", "2/3", 0], ["Zr", "6g", 0.2643, 0, 0.25], ["Ge", "2b", 0, 0, 0], ["Sb", "6g", 0.6057, 0, 0.25]], "relaxed_in": "r²SCAN", "starting_structure": "a calculated one from the Materials Project"}, "values": {"formation_energy_with_its_atom_put_in_its_element_eV": 1.21, "the_same_with_no_atom_moved_eV": 3.61, "element_as": "rhombohedral Sb (space group R-3m)", "change_of_net_moment_muB": 0.0}, "ground_state": {"method": "r²SCAN", "program": "dft", "energy_above_hull_meV_per_atom": 0, "magnetic_order": "none"}, "notes_on_the_results": {"notes": ["Relaxing moves the nearest atoms: 9 Zr by 0.02 to 0.12 Å inwards; 2 Sb by 0.01 Å outwards on average. One Ge atom moves into the empty site and leaves its own, so the defect is an antisite beside a vacancy of Ge. The distances that shorten by 0.4 Å or more, to under 3.6 Å, are 1 Ge–Zr from 6.54 to 2.94 Å, 2 Ge–Zr from 5.80 to 3.00 Å, 2 Ge–Zr from 5.00 to 3.01 Å, 1 Ge–Zr from 4.96 to 3.13 Å, 1 Ge–Sb from 5.45 to 3.44 Å and 1 Ge–Sb from 6.85 to 3.57 Å.", "A learned potential (PET-OMat) gave DFT its first guess, and found no other low minimum by pushing the atoms around this vacancy. The potential also relaxed nearby atoms of other elements into the empty site. Only its lowest result was a further starting structure for DFT, with one Ge moved in from 3.7 Å away. That led to the lowest form. A form with the site still empty could persist behind a barrier, which wasn't calculated. Such a search can miss a still lower form. Also relaxed: the same site from its first guess, 2.15 eV higher (its largest move is Zr's 0.25 Å)."]}, "run_times": {"this_property": ["The learned potential PET-OMat, relaxations of a supercell with a vacancy (53 atoms, 1 defect position): 36 s on 16 vCPUs (AMD EPYC).", "r²SCAN relaxation in a fixed cell (53 atoms, 3×3×3 k-mesh, 6 steps): 44 s on 16 vCPUs (AMD EPYC).", "r²SCAN single point, 5 runs: from 38 s (18 atoms, 384 k-points) to 5.0 min (53 atoms, 128 k-points) on 16 vCPUs (Intel Xeon), summing to 14 min.", "r²SCAN single point (18 atoms, 81 k-points): 42 s on 4 vCPUs (Intel Xeon).", "r²SCAN relaxation in a fixed cell, 2 runs (3×3×3 k-mesh, 4 steps): 51 s (54 atoms) and 3.8 min (53 atoms) on 16 vCPUs (Intel Xeon).", "r²SCAN single point, 3 runs (53 atoms): from 1.8 min (3×3×3 k-mesh, spin-polarised) to 5.8 min (128 k-points) on 16 vCPUs (Intel Xeon), summing to 13 min.", "Together these used 8.7 vCPU-hours.", "Its runs, timed or not, include those on the perfect crystal, but not any shared ones behind its element's energy.", "Besides those, the learned potential PET-OMat, relaxations with an atom of another element moved into the empty site: 8 min on 16 vCPUs (AMD EPYC), for 64 vacancies at once."]}}